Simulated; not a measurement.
{"formula": "PbO", "space_group": "P4/nmm", "property": "the electronic and static permittivities, Born charges and optical vibrations at Γ", "method": {"name": "the dielectric response, starting from the crystal as relaxed in LDA", "program": "our DFT code", "run_in": "LDA", "as_run": ["Our DFT code calculated the response to a field and the vibrations at Γ by perturbation theory in LDA, for the relaxed crystal."], "by_quantity": ["birefringence: LDA, of the electrons alone, at long wavelengths; in size", "refractive index: LDA, of the electrons alone, at long wavelengths"], "in_general": "Perturbation theory gives the electronic permittivity and, except in most magnets, the Born charges. Where it can't take the ground state's functional, another stands in. Harmonic vibrations give the ions' part. Against measurements, r²SCAN's electronic permittivity was typically 5% off (HSE06's 2%), at worst 31% high or 66% low, and the top frequency 3%. Across 120 crystals, r²SCAN's static permittivity was typically 4% off below 20, and 21% above. Our DFT code gives the electrons' response and force constants. A repeat uses VASP. Our own scripts take slopes where runs give only forces or Berry phases, impose symmetry and sum rules, find the modes, and apply Gonze and Lee's formulas."}, "notes": ["Our DFT code calculated the response to a field and the vibrations at Γ by perturbation theory in LDA, for the relaxed crystal."], "structure": {"origin_choice": 2, "cell": {"a": 3.944, "c": 4.891}, "sites": [["Pb", "2c", 0.25, 0.25, 0.2409], ["O", "2a", 0.75, 0.25, 0]], "relaxed_in": "LDA", "starting_structure": "a measured one from the Crystallography Open Database"}, "values": {"electronic_permittivity": 6.81, "static_permittivity": 16.1, "refractive_index": 2.61, "birefringence": 0.124, "lowest_optical_vibration_at_Γ_in_cm⁻¹": 87, "highest_vibration_at_Γ_without_the_longitudinal_shift_in_cm⁻¹": 422, "highest_vibration_at_Γ_with_the_longitudinal_shift_in_cm⁻¹": 483}, "notes_on_the_results": {"notes": ["Electronic permittivity ε∞, with the ions held: 7.03 in the plane of a and b and 6.39 along c, with a mean of 6.81. Well below the gap and above the vibrations, the mean gives a refractive index of 2.610, and the birefringence is 0.124, with the lower index for a field along c.", "Born charges in e, as means over directions: Pb +2.92 (principal values +2.39, +3.18 and +3.18), O −2.92 (principal values −3.18, −3.18 and −2.39).", "Static permittivity, with the ions free and the cell held: 19.3 in the plane of a and b and 9.59 along c, with a mean of 16.1. Of the 9.25 that the ions add to the mean, 8.19 comes from the vibration at 268 cm⁻¹ (kinetic energy 93% O) and 1.07 from that at 394 cm⁻¹ (93% O). The polar vibrations' mean frequency, weighted by what each adds and taken over inverse squares, is 276 cm⁻¹.", "Optical vibrations at Γ, without the longitudinal shift, in cm⁻¹: 87 (×2), 151, 268* (×2), 354, 394*, 422 (×2). Those marked * are infrared-active. The lowest one's kinetic energy is 99% Pb, and the highest one's 99% O. With the field that a long polar wave brings, the highest frequency in any direction is 483 cm⁻¹, and that vibration's kinetic energy is 93% O."]}, "run_times": {"this_calculation": ["Our DFT code, LDA DFPT Γ-point phonons, permittivity and Born charges with their ground state (4 atoms, 192 k-points, 384-point k-mesh for the field's response in a reduced basis, 1,440-point k-mesh for the sum of the electric susceptibility): 21 s on 4 vCPUs (AMD EPYC)."]}}